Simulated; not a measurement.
{"formula": "Ca2Sn2As3", "space_group": "C2/m", "property": "Mössbauer parameters", "of": {"nucleus": "119Sn"}, "method": {"name": "r²SCAN+rVV10", "program": "dft", "known_error": "In our tests its isomer shifts missed 27 measured ones by 0.12 mm/s on average, and its splittings were typically a quarter off, and too large for tin(II)."}, "notes": ["The parameters are for atoms at rest. Velocities are for the γ ray of 23.87 keV. The splitting has the sign of eQVzz, for the excited level's tabulated quadrupole moment Q of −132 mb (Stone, IAEA, INDC(NDS)-0833, 2021).", "The isomer shift is against CaSnO₃ or SnO₂, from the density at the nucleus by a straight line that is fitted to the measured shifts of 27 sites. How well it ranks similar crystals hasn't been tested.", "Spin–orbit coupling is left out, which can move the gradients at and beside Sn. In our tests it moved some heavy elements' by next to nothing, and Bi's in Bi₂Se₃ by over half."], "values": {"sites": {"Sn": {"isomer_shift_mm_per_s": 2.23, "quadrupole_splitting_mm_per_s": 0.54, "Vzz_1e21_V_per_m2": -6.55, "asymmetry": 0.04, "Vzz_axis": "towards a neighbouring Sn"}}}, "structure": {"cell": {"a": 14.919, "b": 4.116, "c": 6.564, "beta": 109.57}, "sites": [["Ca", "4i", 0.3498, 0, 0.8339], ["Sn", "4i", 0.0821, 0, 0.687], ["As", "2a", 0, 0, 0], ["As", "4i", 0.3097, 0, 0.3366]], "relaxed_in": "r²SCAN+rVV10", "starting_structure": "a calculated one from the Alexandria database"}, "ground_state": {"method": "r²SCAN+rVV10", "program": "dft", "energy_above_hull_meV_per_atom": 87, "magnetic_order": "none"}, "notes_on_the_results": {"notes": ["By Löwdin's projections, Sn's valence shell holds 1.42 s and 2.34 p electrons, of which the p orbital along the axis of Vzz holds 0.86 electrons, and the two across it 0.74 each on average. These counts move charge from anions to cations, so they compare only between sites with like neighbours, and to about 0.03 electron. In our tests an imbalance of under 0.2 electron followed the gradient poorly. In a few test crystals an s electron was worth about +3.6 mm/s of shift, and a p electron −0.4."]}, "run_times": {"this_property": ["r²SCAN+rVV10 single point with electric field gradients, 2 runs (7 atoms): 19 s (1,080 k-points) and 32 s (2,400 k-points) on 16 vCPUs (AMD EPYC).", "r²SCAN+rVV10 single point (7 atoms, 450 k-points): 14 s on 16 vCPUs (AMD EPYC).", "Together these used 17 vCPU-minutes."]}}